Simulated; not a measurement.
{"guest": "O", "face": "Cu(111)", "about": "O on the face and between the atoms under it. That bears on whether it gathers at the face of a growing film of Cu, or is buried in it.", "coverage": "3 O atoms in the cell, or 5.9 on each nm². One goes under the face while the others stay on their sites.", "method": "Plane-wave PAW DFT in VASP 6.6.1, with its usual datasets at 450 eV. rev-vdW-DF2 made the structures, from the proposals of the learned potential PET-MAD. RPBE, BEEF-vdW and r²SCAN+rVV10 are single points on those, with all lengths scaled to each one's own lattice. The face is an ideal one, in a small cell with no other defect, and energies are electronic unless they say otherwise. The slab is Cu54, 10.4 Å thick with its lowest 18 atoms held, in a cell of 0.51 nm² by 23.9 Å. Its k-mesh is 3×3 for structures and 7×7 for energies, which are extrapolated from a Gaussian smearing of 0.2 eV, and have a dipole correction. The slab's runs have no spin, and each state was tested for a magnet from one start in rev-vdW-DF2. Against rev-vdW-DF2's, lengths are +2.0% in RPBE, +1.6% in BEEF-vdW, -1.0% in r²SCAN+rVV10. A depth is measured from the surface that a ball of radius 4 Å traces as it rolls over the film's nuclei. An atom is on the face where that is negative, shallow down to 2.15 Å, and deep from there to 4.3 Å.", "search": "PET-MAD relaxed 64 layers on the lone atom's sites, and DFT 2 of them. The layer is the lowest whose atoms all stay apart and on the face. The atom that goes under is PET-MAD's most weakly bound, among those whose removal moves no other by over 0.9 Å, if there are any. PET-MAD relaxed 224 starts of that atom, on the face and under it, and found 27 minima that leave the other atoms on their sites. DFT relaxed the lowest few of each zone, and also started in up to three shallow holes where PET-MAD has no minimum. A zone's state is the lowest that ended there. Any structure in which whole planes of the film had slid was set aside, even if lower, since these values are for the unfaulted film. PET-MAD then tried 96 bands between near minima, and 48 pushes of the atom. A top is the highest saddle that DFT converged on the lowest route that was found between two states, and was followed down on both sides. A route may begin at any site on the face whose depth is less than −0.8 Å, since moves along the face are taken to be easier. A lower state or route may exist, and a hop this near the face needn't have the bulk's barrier. Last, as a test, each buried state with a film atom over 0.6 Å off its clean site was shaken at random, by about 0.08 Å an atom, and relaxed again. One such shake can miss an unstable state.", "known_errors": ["Our check against measurements, mostly quoted ones, had only lone atoms in pure metals, with no halogen and only two on a lattice site. It added the interstitials' zero-point energies. For the deepest H's energy against the enthalpy of solution in the bulk, in 14 cases (H), rev-vdW-DF2 was off by a mean 0.11 eV (24% of their mean size), and by 21% in the changes between them, which met our mark. The first figure is 42% in RPBE, 52% in BEEF-vdW and 23% in r²SCAN+rVV10. For the face's state against the deepest, beside the enthalpy of segregation, in 15 cases (C, S, Si and H), rev-vdW-DF2 was off by a mean 0.29 eV (23% of their mean size), and by 56% in the changes between them, which missed our mark. The first figure is 25% in RPBE, 25% in BEEF-vdW and 30% in r²SCAN+rVV10. Those on a lattice site were off by 0.70 eV (50%) and 0.75 eV (79%), against measurements that we had marked beforehand as weak.", "For the barriers against measured ones, most of which are of diffusion in the bulk and were set beside the inner hop's, in 15 cases (C, H, N and O), rev-vdW-DF2 was off by a mean 0.24 eV (18% of their mean size), and by 34% in the changes between them, which missed our mark. The first figure is 17% in RPBE, 19% in BEEF-vdW and 19% in r²SCAN+rVV10.", "In random samples, the differences between a case's states and tops moved by a mean 0.01 eV (1% of their mean size) and at most 0.10 eV, in 174 cases, with two more k-points each way in rev-vdW-DF2. Lone atoms' formation energies then moved by a mean 0.01 eV (1% of their mean size) and at most 0.14 eV, in 171 cases. The Bader charges' grid wasn't tested.", "Our DFT code, a second code with its own datasets, differed on the energies between states and tops by a mean 0.02 eV (1% of their mean size) and at most 0.14 eV, in 122 cases, and in r²SCAN+rVV10 by a mean 0.02 eV (1% of their mean size) and at most 0.15 eV, in 122 cases. It didn't repeat the formation energies.", "On lattice sites, a larger slab moved those differences in rev-vdW-DF2 by a mean 0.11 eV (13% of their mean size) and at most 0.53 eV, in 18 cases, and the formation energies by a mean 0.09 eV (5% of their mean size) and at most 0.59 eV, in 20 cases.", "Between the atoms, a larger slab moved those differences in rev-vdW-DF2 by a mean 0.08 eV (4% of their mean size) and at most 0.37 eV, in 9 cases, and the formation energies by a mean 0.05 eV (4% of their mean size) and at most 0.20 eV, in 9 cases.", "With three times the starts, on the same potential, 1 of 119 states and 1 of 15 tops were new or over 0.05 eV lower."], "states": {"on the face": {"mean_formation_energy_eV": {"from": "H2O less H2, in the gas", "rev-vdW-DF2": 0.73, "RPBE": 1.05, "BEEF-vdW": 0.86, "r²SCAN+rVV10": 0.66, "range": "0.39 eV, 47% of their mean size", "signs": "agree"}, "in_rev-vdW-DF2": {"depth_Å": -1.28, "height_over_the_clean_face's_outermost_atoms_Å": 1.29, "nearest_neighbours_Å": {"Cu": [1.82, 1.88, 1.88]}, "nearest_other_guest_Å": 3.61, "bader_charge_e": -0.92, "largest_move_of_a_film_atom_Å": 1.06, "strain_energy_of_the_film_without_its_guests_on_the_structures_mesh_eV": 1.02, "wavenumbers_cm-1": "399 441 481", "it_and_its_neighbours_Å": "O 0.00 0.00 1.29; Cu 1.56 -0.91 1.06; Cu -0.99 -0.93 -0.01; Cu 0.32 1.32 -0.01; O 3.13 -1.81 1.28; O -0.98 -3.85 1.13"}}, "shallow": {"energy_over_that_on_the_face_eV": {"rev-vdW-DF2": 0.86, "RPBE": 0.97, "BEEF-vdW": 0.81, "r²SCAN+rVV10": 0.9, "range": "0.16 eV, 18% of their mean size", "signs": "agree"}, "in_rev-vdW-DF2": {"depth_Å": 0.84, "height_over_the_clean_face's_outermost_atoms_Å": -0.63, "nearest_neighbours_Å": {"Cu": [1.96, 1.97, 2.03, 2.11, 2.22]}, "nearest_other_guest_Å": 2.8, "bader_charge_e": -1.02, "largest_move_of_a_film_atom_Å": 1.31, "strain_energy_of_the_film_without_its_guests_on_the_structures_mesh_eV": 1.55, "wavenumbers_cm-1": "202 317 369", "it_and_its_neighbours_Å": "O 0.00 0.00 -0.63; Cu 0.59 -1.77 -0.03; Cu -0.78 -0.98 -2.15; Cu 0.53 1.32 -2.07; Cu 1.88 0.60 0.13; Cu -0.76 0.86 1.27; O 0.89 1.65 1.45; O -2.22 -0.24 1.36"}}, "deep": {"energy_over_that_on_the_face_eV": {"rev-vdW-DF2": 1.51, "RPBE": 1.58, "BEEF-vdW": 1.44, "r²SCAN+rVV10": 1.62, "range": "0.18 eV, 12% of their mean size", "signs": "agree"}, "in_rev-vdW-DF2": {"depth_Å": 3.07, "height_over_the_clean_face's_outermost_atoms_Å": -3.01, "nearest_neighbours_Å": {"Cu": [1.94, 1.96, 1.96, 2.03, 2.03, 2.04]}, "nearest_other_guest_Å": 4.5, "bader_charge_e": -1.08, "largest_move_of_a_film_atom_Å": 0.33, "strain_energy_of_the_film_without_its_guests_on_the_structures_mesh_eV": 1.03, "wavenumbers_cm-1": "345 371 416", "it_and_its_neighbours_Å": "O 0.00 0.00 -3.01; Cu -1.29 -0.74 -4.26; Cu -1.18 0.93 -1.75; Cu 0.22 -1.49 -1.76; Cu 1.49 -0.70 -4.19; Cu 0.13 1.64 -4.19; Cu 1.50 0.86 -1.92; O -1.10 -0.64 1.30; O -1.04 3.81 1.34"}}}, "barriers": {"rates": "By transition-state theory for one atom, at kT/h over the highest in free energy of the top and the two states, with no tunnelling or count of equivalent paths. Only that atom vibrates, harmonically and as in rev-vdW-DF2, with modes under 50 cm⁻¹ raised to that. At a top it has the two modes across its own motion.", "°C": [200, 300, 400], "from the face to the shallow state": {"route": "PET-MAD's route has 5 saddles, of which DFT tried the highest 2. DFT tried the tops of 3 routes.", "inward": {"barrier_eV": {"rev-vdW-DF2": 1.16, "RPBE": 1.3, "BEEF-vdW": 1.1, "r²SCAN+rVV10": 1.14, "range": "0.20 eV, 17% of their mean size"}, "rev-vdW-DF2_zero_point_change_to_the_top_eV": -0.04, "rev-vdW-DF2_prefactor_at_300_°C_per_s": "1.2e+13", "log10_rate_constant_per_s": {"rev-vdW-DF2": [1.1, 3.2, 4.7], "RPBE": [-0.4, 2.0, 3.7], "BEEF-vdW": [1.7, 3.7, 5.2], "r²SCAN+rVV10": [1.3, 3.4, 4.9], "range": [2.1, 1.7, 1.5]}}, "outward": {"barrier_eV": {"rev-vdW-DF2": 0.3, "RPBE": 0.33, "BEEF-vdW": 0.29, "r²SCAN+rVV10": 0.25, "range": "0.08 eV, 27% of their mean size"}, "rev-vdW-DF2_zero_point_change_to_the_top_eV": -0.02, "rev-vdW-DF2_prefactor_at_300_°C_per_s": "5.2e+12", "log10_rate_constant_per_s": {"rev-vdW-DF2": [9.7, 10.2, 10.6], "RPBE": [9.3, 9.9, 10.4], "BEEF-vdW": [9.7, 10.3, 10.7], "r²SCAN+rVV10": [10.2, 10.7, 11.0], "range": [0.9, 0.8, 0.6]}}, "top_in_rev-vdW-DF2": {"depth_Å": 0.7, "height_over_the_clean_face's_outermost_atoms_Å": -0.47, "nearest_neighbours_Å": {"Cu": [1.94, 2.02, 2.06, 2.17, 2.25, 2.31]}, "nearest_other_guest_Å": 2.74, "bader_charge_e": -1.01, "largest_move_of_a_film_atom_Å": 1.57, "strain_energy_of_the_film_without_its_guests_on_the_structures_mesh_eV": 1.98, "wavenumbers_cm-1": "297 348", "it_and_its_neighbours_Å": "O 0.00 0.00 -0.47; Cu 0.68 -1.76 -0.02; Cu -0.71 -0.87 -2.15; Cu 1.92 0.58 -0.01; Cu 0.54 1.40 -2.04; Cu -0.27 1.31 1.34; Cu -1.87 -1.24 0.09; O 1.50 2.01 1.28; O -1.99 0.75 1.26"}, "minima_on_its_two_sides_in_rev-vdW-DF2": {"outer": {"is": "with a further guest on another site", "depth_Å": -1.16, "eV_against_the_top_on_the_structures_mesh": -0.67}, "inner": {"is": "shallow", "depth_Å": 0.84, "eV_against_the_top_on_the_structures_mesh": -0.35}}}, "from the shallow state to the deep state": {"route": "PET-MAD's route has 4 saddles, of which DFT tried the highest 3. DFT tried the tops of 2 routes.", "inward": {"barrier_eV": {"rev-vdW-DF2": 1.11, "RPBE": 0.91, "BEEF-vdW": 0.93, "r²SCAN+rVV10": 1.32, "range": "0.41 eV, 38% of their mean size"}, "rev-vdW-DF2_zero_point_change_to_the_top_eV": 0.02, "rev-vdW-DF2_prefactor_at_300_°C_per_s": "2.5e+12", "log10_rate_constant_per_s": {"rev-vdW-DF2": [0.3, 2.4, 3.9], "RPBE": [2.5, 4.2, 5.4], "BEEF-vdW": [2.3, 4.0, 5.3], "r²SCAN+rVV10": [-1.8, 0.6, 2.4], "range": [4.3, 3.6, 3.0]}}, "outward": {"no_single_barrier_or_rate": "In rev-vdW-DF2 on the structures' mesh, the route passes a minimum 0.13 eV under this state, at a depth of 3.4 Å, from which it has to climb 0.47 eV. That minimum would hold the atom, and the top's height wouldn't give the time that this way takes.", "top_over_this_state_eV": {"rev-vdW-DF2": 0.46, "RPBE": 0.3, "BEEF-vdW": 0.3, "r²SCAN+rVV10": 0.59, "range": "0.29 eV, 70% of their mean size"}}, "top_in_rev-vdW-DF2": {"depth_Å": 2.63, "height_over_the_clean_face's_outermost_atoms_Å": -2.07, "nearest_neighbours_Å": {"Cu": [1.79, 1.79, 1.8]}, "nearest_other_guest_Å": 3.89, "bader_charge_e": -0.99, "largest_move_of_a_film_atom_Å": 1.24, "strain_energy_of_the_film_without_its_guests_on_the_structures_mesh_eV": 2.48, "wavenumbers_cm-1": "623 638", "it_and_its_neighbours_Å": "O 0.00 0.00 -2.07; Cu 0.01 -1.79 -2.01; Cu -1.54 0.91 -2.01; Cu 1.55 0.90 -2.01; O 1.56 0.91 1.39; O -1.57 -0.91 1.37"}, "minima_on_its_two_sides_in_rev-vdW-DF2": {"outer": {"is": "with a further guest on another site", "depth_Å": 1.65, "eV_against_the_top_on_the_structures_mesh": -1.11}, "inner": {"is": "with a further guest on another site", "depth_Å": 3.38, "eV_against_the_top_on_the_structures_mesh": -0.47}}}}, "doubts": ["Some of these results are doubtful; see the notes after them."], "notes_on_the_results": {"doubts": ["The shallow state has one of the film's atoms 1.3 Å off its site, so its energy includes that rearrangement.", "The deep state isn't the lowest that was found. A structure with a further guest on another site lies 0.13 eV lower, in rev-vdW-DF2 on the structures' mesh, and such structures weren't sought for themselves.", "The top before the shallow state is mainly a motion of other atoms than the one that goes in, so its prefactors are rough.", "The top before the deep state has a minimum on its inner side that lies 0.13 eV under that side's state, so the barrier from there is that much higher."]}, "run_times": ["rev-vdW-DF2 single points on a crystal at several volumes in VASP (1 atoms): 406 s on 16 vCPUs (AMD EPYC).", "RPBE single points on a crystal at several volumes in VASP (1 atoms): 24 s on 16 vCPUs (AMD EPYC).", "BEEF-vdW single points on a crystal at several volumes in VASP (1 atoms): 333 s on 16 vCPUs (AMD EPYC).", "r²SCAN+rVV10 single points on a crystal at several volumes in VASP (1 atoms): 81 s on 16 vCPUs (AMD EPYC).", "a search with the learned potential PET-MAD, 9 runs (54 to 57 atoms): 17 to 5,452 s each on 16 vCPUs (AMD EPYC, Intel Xeon).", "rev-vdW-DF2 relaxation of a slab in VASP, with the learned potential PET-MAD choosing the steps, 21 runs (54 to 57 atoms): 384 to 2,901 s each on 16 vCPUs (AMD EPYC, Intel Xeon).", "rev-vdW-DF2 single point on a slab in VASP, with Bader's charges by critic2, 9 runs (54 to 57 atoms): 702 to 2,302 s each on 16 vCPUs (AMD EPYC, Intel Xeon).", "RPBE, BEEF-vdW and r²SCAN+rVV10 single points on a slab in VASP, 6 runs (54 to 57 atoms): 5,200 to 11,102 s each on 16 vCPUs (AMD EPYC, Intel Xeon).", "rev-vdW-DF2 test for spin in VASP (54 atoms): 940 s on 16 vCPUs (AMD EPYC).", "rev-vdW-DF2 test for spin, force constants of a guest, and single point without it in VASP, 5 runs (57 atoms): 1,307 to 2,831 s each on 16 vCPUs (AMD EPYC, Intel Xeon).", "rev-vdW-DF2 search for a saddle in VASP, with the learned potential PET-MAD choosing the steps, 8 runs (57 atoms): 1,388 to 2,641 s each on 16 vCPUs (AMD EPYC, Intel Xeon).", "rev-vdW-DF2 relaxations from a saddle's two sides in VASP, with the learned potential PET-MAD choosing the steps, 2 runs (57 atoms): 2,183 to 3,572 s each on 16 vCPUs (AMD EPYC, Intel Xeon).", "rev-vdW-DF2 relaxation of a molecule, and its single points in four functionals, in VASP, 2 runs (2 to 3 atoms): 132 to 209 s each on 16 vCPUs (AMD EPYC)."]}